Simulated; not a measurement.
{"formula": "CrPO4·H2O", "space_group": "C2/c", "property": "magnetic ordering temperature, exchange couplings and magnons", "method": {"name": "r²SCAN+U (U = 1 eV on Cr) fit to collinear orders' energies, with a classical Monte Carlo", "program": "The DFT code and UppASD 6.0.2", "known_error": "On oxides and fluorides with a U it was mostly too low, and came within a quarter of the measured ordering temperature for 7 of 9 in our first test but only 1 of 11 in a second, where it gave 0.1 to 2 times the measured one, and it was far too high for a ferromagnetic iodide."}, "notes": ["The couplings are from the energies of collinear orders, with the relaxed crystal held. 16 runs were made, in cells of up to 36 atoms. The k-meshes have 30 to 63 points.", "The Curie–Weiss temperature is much rougher than an ordering temperature, and can have the wrong sign where couplings compete.", "A coupling's neighbours are the number of such pairs that an atom of its first site has, on average.", "With the same couplings, quantum spins S would have mean-field and Curie–Weiss temperatures (S + 1)/S times as large as these classical ones.", "With a U the couplings and magnons may still be too strong. Classical spins order too low, which can hide that in the temperature.", "The remaining notes are on the crystal's structure and ground state.", "In our tests on oxides, the gap in r²SCAN with a U missed measured ones by 0.5 eV on average, and was about as often too wide as too narrow.", "r²SCAN+U can choose the wrong magnetic order, or give one to a crystal that really has none."], "structure": {"cell": {"a": 6.562, "b": 7.768, "c": 7.283, "beta": 116.18}, "sites": [["Cr", "4c", 0.25, 0.25, 0], ["H", "8f", 0.0928, 0.0445, 0.7005], ["P", "4e", 0, 0.4185, 0.25], ["O", "4e", 0, 0.8786, 0.25], ["O", "8f", 0.0212, 0.3086, 0.0864], ["O", "8f", 0.2148, 0.4661, 0.8476]], "relaxed_in": "r²SCAN+U (U = 1 eV on Cr)", "starting_structure": "a guess, made by putting other elements into another crystal's structure, and relaxing or resizing it with learned potentials"}, "values": {"curie_temperature_K": 15, "mean_field_temperature_K": 24, "curie_weiss_temperature_K": 24, "model_keeps_the_order": true, "magnon_bandwidth_meV": 8.6, "spin_wave_stiffness_meV_Å2": 11, "exchange_stiffness_pJ_per_m": 0.16, "mean_spins_with_what_they_induce_μB": {"Cr": 3.0}, "chief_couplings": [{"pair": "Cr–Cr", "distance_Å": 3.67, "neighbours": 2, "J_meV": 2.12}, {"pair": "Cr–Cr", "distance_Å": 5.08, "neighbours": 2, "J_meV": -0.09}, {"pair": "Cr–Cr", "distance_Å": 5.08, "neighbours": 2, "J_meV": -0.04}, {"pair": "Cr–Cr", "distance_Å": 5.32, "neighbours": 4, "J_meV": 0.45}, {"pair": "Cr–Cr", "distance_Å": 5.88, "neighbours": 2, "J_meV": 0.2}, {"pair": "Cr–Cr", "distance_Å": 6.56, "neighbours": 2, "J_meV": 0.01}]}, "ground_state": {"method": "r²SCAN+U", "program": "dft", "energy_above_hull_meV_per_atom": 0, "magnetic_order": "ferromagnetic"}, "notes_on_the_results": {"notes": ["They are fitted to E = −Σ J e·e over pairs of unit vectors, so a positive J favours parallel spins. There are 7 couplings, out to 7.3 Å, which take in those of longer bonds. Of the couplings, 1 is too small to tell from none, and taken as none. The fit has no separate term for one bond within that reach, at 7.09 Å, so its coupling is either missing or taken in by others. The fit misses the energies by 0.01 meV per spin, where those energies span 6.5 meV per spin.", "All of one atom's couplings add up to: Cr +6.22 meV.", "In the model this order is stable against every small turn, so no spiral, canting or other order lies lower.", "The magnons are from linear spin-wave theory without anisotropy. Their stiffness is the geometric mean of three principal values that run from 7.8 to 23 meV Å²."]}, "run_times": {"this_property": ["r²SCAN+U single point, 15 runs (spin-polarised): from 7 s to 21 s (both of those: 36 atoms, 36 k-points) on 16 vCPUs, summing to 2.9 min.", "r²SCAN+U single point (18 atoms, 63 k-points, spin-polarised): 19 s on 4 vCPUs (Intel Xeon).", "UppASD, classical Heisenberg Monte Carlo temperature scan with the model's ground state and spin waves (2 spins and 14 couplings per cell, supercells of some thousands of spins): 19 s on 16 vCPUs (AMD EPYC).", "Together these used 53 vCPU-minutes."]}}